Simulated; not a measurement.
{"formula": "Mg2Cu3Si", "space_group": "P6_3/mmc", "property": "dilute substitutional solute", "of": {"solute": "Ti"}, "method": {"name": "r²SCAN supercell, relaxed in a fixed cell and corrected for its strain", "program": "dft", "known_error": "In pure non-magnetic metals, plain r²SCAN missed 22 measured heats of solution by 0.13 eV on average and up to 0.5, 32 changes of volume by 0.6 Å³ and up to 3.8, with transition metals' the worst, and 18 bindings with a vacancy by 0.07 eV and up to 0.2, and all three heats at saturation were 0.3 to 0.7 eV too high; no compound was checked."}, "notes": ["One atom of Ti took the place of one of Mg or Cu or Si in a supercell of 48 atoms that repeats every 9.3 Å, and the atoms were relaxed in the fixed cell. Each of three unlike sites was calculated."], "values": {"replaces": "Mg", "heat_of_solution_from_its_element_eV": -0.63, "chemical_potential_of_the_replaced_atom_for_that_heat_from_its_element_eV": -0.55, "heat_of_solution_at_saturation_eV": 0.57, "change_of_volume_Å3_per_solute_atom": -3.1}, "structure": {"cell": {"a": 4.977, "c": 7.821}, "sites": [["Mg", "4f", "1/3", "2/3", 0.0607], ["Cu", "6h", 0.8316, 0.6632, 0.25], ["Si", "2a", 0, 0, 0]], "relaxed_in": "r²SCAN", "starting_structure": "a calculated one from the Materials Project"}, "ground_state": {"method": "r²SCAN", "program": "dft", "energy_above_hull_meV_per_atom": 0, "magnetic_order": "none"}, "notes_on_the_results": {"notes": ["Its heat of solution on Mg is −0.63 eV, counted from ω-Ti (space group P6/mmm, lower in r²SCAN than its usual form), so dissolving it gives off heat. That is for the growth of the host that favours the solute most, with a chemical potential, counted from the element at 0 K, of −0.55 eV for Mg, in equilibrium with solid Mg₆Cu₁₆Si₇ from the Materials Project and solid Cu₄Si from our own calculations. The heat would be 0.79 eV on Cu and 1.21 eV on Si, in the growth that favours each. So those differences needn't be site preferences. The Ti prefers the site of Mg to that of Cu by 1.64 eV where the host is grown poorest in Mg, the site of Mg to that of Cu by 0.87 eV where it is poorest in Cu, and the site of Mg to that of Cu by 1.05 eV where it is poorest in Si. At saturation the heat on Mg is 0.57 eV, with chemical potentials, counted from the elements at 0 K, of −0.86 eV for Ti and −0.21 eV for Mg, in equilibrium with solid MgCu₂ from the Materials Project and solid TiCuSi from the Materials Project. The higher the heat at saturation, the less dissolves.", "With the Ti on Mg, relaxing moves the nearest atoms: 9 Cu by 0.01 Å inwards on average; 3 Si by 0.10 Å inwards; 4 Mg by under 0.01 Å on average. The Ti ends 0.08 Å off the site, and as nearest neighbours has 9 Cu at 2.74 to 2.92 Å, 3 Si at 2.80 Å and 4 Mg at 3.01 Å. By the cell's stress and the host's bulk modulus, each atom of Ti would shrink the crystal by 3.1 Å³, or 22% of a mean atom's volume. The Ti has next to no moment.", "On Cu the Ti would change the volume by +10.0 Å³, has next to no moment, and has 2 Si at 2.45 Å, 4 Cu at 2.47 to 2.55 Å and 6 Mg at 2.90 to 2.96 Å. On Si it would change the volume by +8.2 Å³, has a moment of 0.69 μB, and has 6 Cu at 2.51 Å and 6 Mg at 2.95 Å.", "No site between the atoms was calculated. Each cell was relaxed again after the Ti had been pushed 0.3 Å off its place, so that no symmetry could hold it. That gained no more than 0.02 eV. A lower form may still have been missed. Zero-point motion and the entropy of vibrations are left out."]}, "run_times": {"this_property": ["Choice of a supercell: 3 s on 16 vCPUs (AMD EPYC).", "r²SCAN single point (12 atoms, 960 k-points): 2.8 min on 4 vCPUs (Intel Xeon Platinum 8488C).", "r²SCAN single point, 8 runs: from 34 s (12 atoms, 960 k-points) to 5.5 min (48 atoms, 240 k-points, spin-polarised) on 16 vCPUs, summing to 20 min.", "r²SCAN relaxation in a fixed cell, 10 runs (48 atoms, 3×3×3 k-mesh): from 15 s (5 steps) to 3.6 min (spin-polarised, 5 steps) on 16 vCPUs, summing to 12 min.", "Together these used 8.7 vCPU-hours.", "Its runs, timed or not, include those on the perfect crystal, but not any shared ones behind its elements' energies and its competing phases."]}}